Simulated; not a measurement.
{"formula": "AgFe2Cl6", "space_group": "C2", "property": "Bader charges", "method": {"name": "r²SCAN+U+rVV10 (U = 2.5 eV on Fe), with Bader's analysis of the density", "program": "our DFT code", "known_error": "In our tests on over 100 crystals, our DFT code's and VASP's mean charges of an element differed by 0.01 e in the median, and by about 0.3 e at most, in perchlorates, where our DFT code's match a calculation with all the electrons."}, "notes": ["Sites are numbered by element in the order of the structure's list, and are given only where an element's atoms differ by 0.05 e or more.", "A Bader charge is not an oxidation state: in a salt it's usually smaller, and in an alloy it also counts how the atoms share the space.", "Our own script averages the atoms' charges, and gives any maximum of the density on a bond between two like atoms of a non-metal or metalloid to those atoms.", "The remaining notes are on the crystal's structure and ground state.", "In our tests on five chlorides and bromides, the gap in r²SCAN with a U was up to 1.5 eV too narrow.", "r²SCAN+U+rVV10 can choose the wrong magnetic order, or give one to a crystal that really has none.", "With a U, an order of the d orbitals can distort a crystal far more than it really does."], "caution": "The crystal's structure or ground state is in some doubt; see the notes after the results.", "structure": {"cell": {"a": 12.6, "b": 11.299, "c": 6.466, "beta": 101.04}, "sites": [["Ag", "2a", 0, 0, 0], ["Ag", "2b", 0, 0.2089, 0.5], ["Fe", "4c", 0.1932, 0.5227, 0.5431], ["Fe", "4c", 0.2039, 0.7031, 0.0371], ["Cl", "4c", 0.1133, 0.1898, 0.88], ["Cl", "4c", 0.1202, 0.8503, 0.8424], ["Cl", "4c", 0.1289, 0.023, 0.3899], ["Cl", "4c", 0.1296, 0.3669, 0.3615], ["Cl", "4c", 0.1326, 0.6844, 0.3548], ["Cl", "4c", 0.1341, 0.5258, 0.8502]], "relaxed_in": "r²SCAN+U+rVV10 (U = 2.5 eV on Fe)", "starting_structure": "a calculated one from the Open Quantum Materials Database"}, "values": {"mean_charges_e": {"Ag": 0.67, "Fe": 1.45, "Cl": -0.6}, "charges_of_unlike_sites_e": {"Fe1": 1.59, "Fe2": 1.31, "Cl1": -0.63, "Cl2": -0.63, "Cl3": -0.56, "Cl4": -0.55, "Cl5": -0.6, "Cl6": -0.6}, "mean_basin_volumes_Å3": {"Ag": 18.8, "Fe": 12.6, "Cl": 30.3}}, "ground_state": {"method": "r²SCAN+U+rVV10", "program": "our DFT code", "energy_above_hull_meV_per_atom": 69, "magnetic_order": "ferrimagnetic", "kind_of_order_is_decided_in_this_method": false}, "notes_on_the_results": {"notes": ["The remaining notes are on the crystal's structure and ground state.", "The crystal's relaxation began in space group C2/c with 18 atoms in the primitive cell, and didn't keep that symmetry.", "The magnetic order is undecided, since the lowest states are too close to rank with confidence.", "The gap depends on the order: in r²SCAN+U+rVV10 and on the same k-points, another state, with opposed spins and no net moment, has a gap that is 0.08 eV wider."]}, "run_times": {"this_property": ["Our DFT code, r²SCAN+U+rVV10 single point with Bader charges (18 atoms, 90 k-points, spin-polarised): 72 s on 16 vCPUs (AMD EPYC)."]}}